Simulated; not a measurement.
{"formula": "C11H12N2O2", "space_group": "P-1", "property": "electric field gradients and quadrupole couplings", "method": {"name": "r²SCAN+rVV10", "program": "dft", "known_error": "In our tests on 74 crystals, 83 quadrupole couplings of various elements lay typically 10% from the measured ones, and within 25% four times in five, though small ones can be far off."}, "notes": ["The gradients are for atoms at rest. Vzz is the tensor's principal value of largest size. A coupling is the size of eQVzz/h, for the isotope's tabulated quadrupole moment Q (Stone, IAEA, INDC(NDS)-0833, 2021). A site's number counts its element's sites in the structure's order.", "Our tests had no ²H, and no ¹⁴N in a molecule. Where water or a CH₃, NH₃ or NH₄ group turns, a measured coupling is an average, and can be far smaller.", "The remaining notes are on the crystal's structure and ground state.", "In a crystal of molecules, the gap in r²SCAN+rVV10 was typically 35 to 45% narrower than by G₀W₀ in our tests."], "caution": "Some of these results are doubtful; see the notes after them.", "values": {"sites": {"C1": {"Vzz_1e21_V_per_m2": 2.26, "asymmetry": 0.57}, "C2": {"Vzz_1e21_V_per_m2": 0.64, "asymmetry": 0.29}, "C3": {"Vzz_1e21_V_per_m2": -3.33, "asymmetry": 0.2}, "C4": {"Vzz_1e21_V_per_m2": 3.35, "asymmetry": 0.31}, "C5": {"Vzz_1e21_V_per_m2": 2.53, "asymmetry": 0.11}, "C6": {"Vzz_1e21_V_per_m2": 1.09, "asymmetry": 0.39}, "C7": {"Vzz_1e21_V_per_m2": 2.44, "asymmetry": 0.13}, "C8": {"Vzz_1e21_V_per_m2": 2.97, "asymmetry": 0.37}, "C9": {"Vzz_1e21_V_per_m2": 2.91, "asymmetry": 0.34}, "C10": {"Vzz_1e21_V_per_m2": 3.49, "asymmetry": 0.55}, "C11": {"Vzz_1e21_V_per_m2": 1.05, "asymmetry": 0.58}, "H1": {"Vzz_1e21_V_per_m2": 2.69, "asymmetry": 0.13, "isotope": "2H", "quadrupole_coupling_size_MHz": 0.186, "highest_NQR_line_MHz": 0.145}, "H2": {"Vzz_1e21_V_per_m2": 2.77, "asymmetry": 0.03, "isotope": "2H", "quadrupole_coupling_size_MHz": 0.192, "highest_NQR_line_MHz": 0.145}, "H3": {"Vzz_1e21_V_per_m2": 2.73, "asymmetry": 0.03, "isotope": "2H", "quadrupole_coupling_size_MHz": 0.189, "highest_NQR_line_MHz": 0.143}, "H4": {"Vzz_1e21_V_per_m2": 2.78, "asymmetry": 0.04, "isotope": "2H", "quadrupole_coupling_size_MHz": 0.192, "highest_NQR_line_MHz": 0.146}, "H5": {"Vzz_1e21_V_per_m2": 2.79, "asymmetry": 0.05, "isotope": "2H", "quadrupole_coupling_size_MHz": 0.193, "highest_NQR_line_MHz": 0.147}, "H6": {"Vzz_1e21_V_per_m2": 2.84, "asymmetry": 0.04, "isotope": "2H", "quadrupole_coupling_size_MHz": 0.196, "highest_NQR_line_MHz": 0.149}, "H7": {"Vzz_1e21_V_per_m2": 2.83, "asymmetry": 0.08, "isotope": "2H", "quadrupole_coupling_size_MHz": 0.195, "highest_NQR_line_MHz": 0.15}, "H8": {"Vzz_1e21_V_per_m2": 2.81, "asymmetry": 0.08, "isotope": "2H", "quadrupole_coupling_size_MHz": 0.194, "highest_NQR_line_MHz": 0.15}, "H9": {"Vzz_1e21_V_per_m2": 2.77, "asymmetry": 0.04, "isotope": "2H", "quadrupole_coupling_size_MHz": 0.192, "highest_NQR_line_MHz": 0.146}, "H10": {"Vzz_1e21_V_per_m2": 2.77, "asymmetry": 0.02, "isotope": "2H", "quadrupole_coupling_size_MHz": 0.191, "highest_NQR_line_MHz": 0.145}, "H11": {"Vzz_1e21_V_per_m2": 2.77, "asymmetry": 0.03, "isotope": "2H", "quadrupole_coupling_size_MHz": 0.192, "highest_NQR_line_MHz": 0.145}, "H12": {"Vzz_1e21_V_per_m2": 2.78, "asymmetry": 0.04, "isotope": "2H", "quadrupole_coupling_size_MHz": 0.192, "highest_NQR_line_MHz": 0.146}, "O1": {"Vzz_1e21_V_per_m2": -10.9, "asymmetry": 0.87, "isotope": "17O", "quadrupole_coupling_size_MHz": 6.72, "highest_NQR_line_MHz": 1.81}, "O2": {"Vzz_1e21_V_per_m2": 17.1, "asymmetry": 0.23, "isotope": "17O", "quadrupole_coupling_size_MHz": 10.6, "highest_NQR_line_MHz": 3.14}, "N1": {"Vzz_1e21_V_per_m2": 2.79, "asymmetry": 0.52, "Vzz_axis": "towards a neighbouring N", "isotope": "14N", "quadrupole_coupling_size_MHz": 1.38, "highest_NQR_line_MHz": 1.22}, "N2": {"Vzz_1e21_V_per_m2": 10.5, "asymmetry": 0.07, "Vzz_axis": "at 50° to its shortest bond (to N)", "isotope": "14N", "quadrupole_coupling_size_MHz": 5.18, "highest_NQR_line_MHz": 3.98}}}, "structure": {"cell": {"a": 7.201, "b": 8.848, "c": 8.883, "alpha": 118.81, "beta": 99.17, "gamma": 93}, "sites": [["C", "2i", 0.1706, 0.3733, 0.3779], ["C", "2i", 0.2229, 0.5278, 0.9339], ["C", "2i", 0.2405, 0.5439, 0.4225], ["C", "2i", 0.2339, 0.7225, 0.0266], ["C", "2i", 0.2337, 0.8106, 0.9322], ["C", "2i", 0.2404, 0.0776, 0.9028], ["C", "2i", 0.2463, 0.8191, 0.2072], ["C", "2i", 0.2488, 0.9912, 0.0128], ["C", "2i", 0.2621, 0.0007, 0.2961], ["C", "2i", 0.2657, 0.0826, 0.1956], ["C", "2i", 0.2735, 0.0972, 0.4908], ["H", "2i", 0.0486, 0.3251, 0.4074], ["H", "2i", 0.1061, 0.4644, 0.8183], ["H", "2i", 0.1355, 0.1342, 0.5213], ["H", "2i", 0.1461, 0.1767, 0.9409], ["H", "2i", 0.1871, 0.9799, 0.7652], ["H", "2i", 0.2032, 0.476, 0.0205], ["H", "2i", 0.2254, 0.7382, 0.7917], ["H", "2i", 0.2443, 0.7542, 0.2839], ["H", "2i", 0.3136, 0.0134, 0.545], ["H", "2i", 0.3537, 0.4892, 0.8869], ["H", "2i", 0.3806, 0.141, 0.9149], ["H", "2i", 0.3764, 0.2165, 0.5581], ["O", "2i", 0.195, 0.6887, 0.5009], ["O", "2i", 0.4022, 0.5224, 0.3453], ["N", "2i", 0.2859, 0.2699, 0.2817], ["N", "2i", 0.4262, 0.3516, 0.2597]], "relaxed_in": "r²SCAN+rVV10", "starting_structure": "a measured one from the Crystallography Open Database"}, "ground_state": {"method": "r²SCAN+rVV10", "program": "dft", "energy_above_hull_meV_per_atom": 264, "magnetic_order": "none"}, "notes_on_the_results": {"notes": ["By Löwdin's projections, N1's p orbital along the axis of Vzz holds 1.10 electrons, and the two across it 1.28 each on average; N2's p orbital along the axis of Vzz holds 0.82 electrons, and the two across it 1.32 each on average. These counts move charge from anions to cations, so they compare only between sites with like neighbours, and to about 0.03 electron. In our tests such counts followed large changes of a gradient, but not always those of about 10%.", "Where the asymmetry is near 1, Vzz's sign and axis say little.", "The remaining notes are on the crystal's structure and ground state.", "Its volume ends 6% smaller than in the measured structure from which it began. The calculation leaves out thermal and zero-point expansion."]}, "run_times": {"this_property": ["r²SCAN+rVV10 single point with electric field gradients (54 atoms, 96 k-points): 13 s on 16 vCPUs (AMD EPYC).", "r²SCAN+rVV10 single point (54 atoms, 96 k-points): 18 s on 16 vCPUs (AMD EPYC).", "Together these used 8.3 vCPU-minutes."]}}